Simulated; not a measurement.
{"formula": "Ac2SiCl2", "space_group": "P-3m1", "property": "electric field gradients and quadrupole couplings", "method": {"name": "r²SCAN+rVV10", "program": "dft", "known_error": "In our tests on 74 crystals, 83 quadrupole couplings of various elements lay typically 10% from the measured ones, and within 25% four times in five, though small ones can be far off."}, "notes": ["The gradients are for atoms at rest. Vzz is the tensor's principal value of largest size. A coupling is the size of eQVzz/h, for the isotope's tabulated quadrupole moment Q (Stone, IAEA, INDC(NDS)-0833, 2021).", "We haven't compared a gradient at Ac with measurement, so the known error doesn't cover it.", "The values leave out spin–orbit coupling."], "caution": "The crystal's structure or ground state is in some doubt; see the notes after the results.", "structure": {"cell": {"a": 4.705, "c": 8.183}, "sites": [["Ac", "2d", "1/3", "2/3", 0.2096], ["Si", "1a", 0, 0, 0], ["Cl", "2d", "1/3", "2/3", 0.6167]], "relaxed_in": "r²SCAN+rVV10", "starting_structure": "a calculated one from the Alexandria database"}, "values": {"sites": {"Ac": {"Vzz_1e21_V_per_m2": 8.06, "asymmetry": 0.0}, "Si": {"Vzz_1e21_V_per_m2": -0.25, "asymmetry": 0.0}, "Cl": {"Vzz_1e21_V_per_m2": 0.071, "asymmetry": 0.0, "Vzz_axis": "along c (towards a neighbouring Ac)", "isotope": "35Cl", "quadrupole_coupling_size_MHz": 0.14, "highest_NQR_line_MHz": 0.07}}}, "ground_state": {"method": "r²SCAN+rVV10", "program": "dft", "energy_above_hull_meV_per_atom": 0, "magnetic_order": "none"}, "notes_on_the_results": {"notes": ["By Löwdin's projections, Cl's p orbital along the axis of Vzz holds 1.78 electrons, and the two across it 1.78 each on average. These counts move charge from anions to cations, so they compare only between sites with like neighbours, and to about 0.03 electron. In our tests an imbalance of under 0.2 electron followed the gradient poorly.", "The remaining notes are on the crystal's structure and ground state.", "The crystal's strongest bonds, judged by their lengths, formed layers before its relaxation, and now form a three-dimensional network.", "At its size, the gap in r²SCAN+rVV10 is typically 20 to 40% too narrow, by our tests, and can be under half the real one."]}, "run_times": {"this_property": ["r²SCAN+rVV10 single point with electric field gradients (5 atoms, 288 k-points): 19 s on 4 vCPUs (Intel Xeon).", "r²SCAN+rVV10 single point (5 atoms, 288 k-points): 31 s on 4 vCPUs (Intel Xeon).", "Together these used 3.3 vCPU-minutes."]}}